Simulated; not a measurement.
{"formula": "Mg4ZnGa3", "space_group": "P4/mmm", "property": "optical response and colour of a metal", "method": {"name": "r²SCAN", "program": "dft", "known_error": "In our tests on 21 metals, its reflectance near 633 nm missed the measured one by 4 percentage points in the median, but by 19 to 28 in copper, TiN and AuAl₂, and in an earlier test by 38 in VN."}, "notes": ["The spectrum is that of independent particles, without local fields or spin–orbit coupling. The free electrons' damping isn't calculated, but taken as 0.1 eV. The transitions between bands are smeared by 0.1 eV, and their lifetimes, which would smooth peaks and dips, are left out.", "A reflectance is a flat surface's at normal incidence, and the colour is that of its mirror reflection in daylight. They and ε are means over polarisations. The film is free-standing and has that mean ε, and the sunlight is AM1.5G. The sphere is far smaller than the wavelength, and a value for a range is a mean over photon energy. The dip is the lowest clear local minimum from 390 to 750 nm, and its place is only rough.", "The lowest plasmon is taken as the first energy at which ε₁ rises through zero with an ε₂ under 2, or under 5 if that zero is sharp. The strongest peak of energy loss can lie far higher. Over 8 eV ε₁ often grazes zero, so the plasmon can be many eV wide, and another zero could have counted. Its energy hasn't been tested against measurement."], "values": {"unscreened_plasma_energy_of_free_electrons_eV": 8.78, "polarisation_of_plasmon_and_onset": "none, as they are those of the mean ε", "lowest_plasmon_eV": 12.88, "interband_onset_eV": null, "reflectance_percent": {"450 nm": 66, "550 nm": 83, "633 nm": 93, "650 nm": 94}, "permittivity_at_633_nm": {"ε1": -25, "ε2": 4.7}, "dip_in_reflectance": {"wavelength_nm": 510, "reflectance_percent": 48}, "interband_ε2": {"0.5 eV": 157, "0.75 eV": 114, "1 eV": 36, "1.25 eV": 16, "1.5 eV": 8.4, "2 eV": 3.4, "3 eV": 19, "5 eV": 1.7}, "plasmonic_quality_−ε1/ε2_at_633_nm": 5.4, "colour_CIELAB": {"L*": 91, "a*": 13, "b*": 12, "C*": 17}, "sunlight_absorbed_by_an_opaque_piece_percent": 13, "daylight_through_a_10_nm_film_percent": 40, "width_of_hyperbolic_range_eV": 0.0, "absorption_of_a_small_sphere_in_water_um2_per_um3": {"400 to 700 nm": 11, "700 to 1350 nm": 0.58}, "mean_interband_ε2_from_800_to_2500_nm": 59}, "structure": {"cell": {"a": 4.712, "c": 6.574}, "sites": [["Mg", "4i", 0, 0.5, 0.2469], ["Zn", "1a", 0, 0, 0], ["Ga", "1b", 0, 0, 0.5], ["Ga", "1c", 0.5, 0.5, 0], ["Ga", "1d", 0.5, 0.5, 0.5]], "relaxed_in": "r²SCAN", "starting_structure": "a calculated one from the Alexandria database"}, "ground_state": {"method": "r²SCAN", "program": "dft", "energy_above_hull_meV_per_atom": 63, "magnetic_order": "none"}, "notes_on_the_results": {"notes": ["With the transitions between bands, the lowest plasmon lies at 12.88 eV, where the mean ε₁ rises through zero and ε₂, with the free electrons' part, is 0.18.", "Up to 8 eV, the mean ε₂ of the transitions between bands has a local peak of 23 at 2.8 eV. It is already over 1 at 0.3 eV, the lowest energy that is looked at, so no onset is given. A clear window, in which it stays under 1 just above the plasmon, is looked for only where the plasmon lies under 5 eV.", "Between 0.5 and 5 eV, a small sphere of it in water absorbs with its most prominent peak at 2.36 eV, where its cross-section for each volume is 35 μm² per μm³ and ε is −5.4 + 5.5i for the polarisation that absorbs most. By 5 eV that cross-section has risen further, to 66. The sphere's plasmon needs ε₁ near −3.5 and a small ε₂.", "The remaining notes are on the crystal's structure and ground state.", "The crystal's relaxation began in space group Pmma with 16 atoms in the primitive cell, and ended within 0.03 Å of the higher symmetry of space group P4/mmm.", "Started from a learned potential's guess instead, DFT relaxes the crystal into another form, with space group Pmma and 18.22 Å³ per atom, which is 4 meV per atom lower."]}, "run_times": {"this_property": ["r²SCAN single point with independent-particle optics (8 atoms, 392 k-points, 196-point k-mesh for the optics, 91 bands, k·p interpolation between the k-points): 62 s on 4 vCPUs (AMD EPYC)."]}}